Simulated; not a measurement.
{"formula": "LaRh2Bi2", "space_group": "P2_1/m", "property": "surface energy and work function", "of": {"face": "(0 0 1)", "terminations": ["Rh, with 2 Bi at 1.25 Å beneath it as cut", "La, with Bi at 1.22 Å beneath it as cut"]}, "method": {"name": "r²SCAN on a slab", "program": "dft", "known_error": "In our r²SCAN tests, work functions were 0.2 eV too low on average and up to 0.7 (37 faces of 16 crystals), and five elements' mean surface energies within 21% of measurement; compounds' are untested."}, "notes": ["The surface stress is rough: in our test on one face of a metal, it went from 0.8 to 1.9 N/m with the mesh and the thickness.", "The cut breaks 17.2 La–Bi (3.59 to 3.62 Å), 17.2 La–Rh (3.68 to 3.71 Å) and 4.3 Rh–Bi (2.65 Å) bonds per nm², for the two new faces together.", "The slab's two sides differ, so its energy and stress are their means, and any pair of numbers is in the order of the terminations.", "The slab is bare and stoichiometric. A learned potential (PET-OMat) chose its cut and starting positions, from which r²SCAN relaxed it, with its middle held. A reconstruction may have been missed, and no other thickness was tried.", "The values leave out spin–orbit coupling."], "caution": "The crystal's structure or ground state is in some doubt; see the notes after the results.", "structure": {"cell": {"a": 4.846, "b": 4.793, "c": 10.235, "beta": 92.8}, "sites": [["La", "2e", 0.2209, 0.25, 0.2381], ["Rh", "2e", 0.2602, 0.25, 0.6226], ["Rh", "2e", 0.8249, 0.25, 0.0089], ["Bi", "2e", 0.3029, 0.25, 0.8813], ["Bi", "2e", 0.7491, 0.25, 0.5005]], "relaxed_in": "r²SCAN", "starting_structure": "a calculated one from the Alexandria database", "slab": {"atoms": 20, "thickness_A": 20.4, "surface_cell": {"a": 4.79, "b": 4.85, "gamma": 90.0}}}, "values": {"mean_surface_energy_J_per_m2": 0.96, "work_function_eV": [4.35, 2.2], "mean_tensile_surface_stress_averaged_over_directions_N_per_m": 0.2, "outer_atoms_move_out_from_slab_middle_A": [{"Rh": -0.13}, {"La": -0.45}]}, "ground_state": {"method": "r²SCAN", "program": "dft", "energy_above_hull_meV_per_atom": 13, "magnetic_order": "none"}, "notes_on_the_results": {"notes": ["Another cut of this face gives 1.02 J/m², as the mean of its two sides.", "The remaining notes are on the crystal's structure and ground state.", "Learned potentials relaxed some other structures of this formula and put them higher, and DFT didn't calculate them, so one may still be lower."]}, "run_times": {"this_property": ["The learned potential PET-OMat, first guess at the structure, which DFT may not use (10 atoms): 11 s on 4 vCPUs (AMD EPYC).", "The learned potential PET-OMat, screening and relaxations of candidate slabs, 3 runs (at most 112 atoms): from 46 s (1 face) to 6.7 min (14 faces) on 16 vCPUs, summing to 8.7 min.", "r²SCAN relaxation in a fixed cell, 4 runs (cell with vacuum): from 55 s (30 atoms, 32 k-points, 6 steps) to 3.0 min (40 atoms, 36 k-points, 11 steps) on 16 vCPUs, summing to 6.3 min.", "r²SCAN single point, 8 runs: from 22 s (10 atoms, 1,008 k-points) to 95 s (20 atoms, 144 k-points, cell with vacuum) on 16 vCPUs, summing to 7.5 min.", "Together these used 6.0 vCPU-hours.", "These runs were for 4 cuts of its faces together."]}}